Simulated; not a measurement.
{"formula": "ScZr", "space_group": "Cmcm", "property": "Bader charges", "method": {"name": "r²SCAN, with Bader's analysis of the density", "program": "our DFT code", "known_error": "In our tests on over 100 crystals, our DFT code's and VASP's mean charges of an element differed by 0.01 e in the median, and by about 0.3 e at most, in perchlorates, where our DFT code's match a calculation with all the electrons."}, "notes": ["A Bader charge is not an oxidation state: in a salt it's usually smaller, and in an alloy it also counts how the atoms share the space.", "Our own script averages the atoms' charges, and gives any maximum of the density on a bond between two like atoms of a non-metal or metalloid to those atoms.", "Electrons between the atoms, as in an electride, count as an atom's unless the density has a maximum there."], "values": {"mean_charges_e": {"Sc": 1.12, "Zr": -1.12}, "mean_basin_volumes_Å3": {"Sc": 15.3, "Zr": 32.4}}, "structure": {"cell": {"a": 3.194, "b": 11.817, "c": 5.049}, "sites": [["Sc", "4c", 0, 0.1786, 0.25], ["Zr", "4c", 0, 0.4466, 0.25]], "relaxed_in": "r²SCAN", "starting_structure": "a calculated one from the Alexandria database"}, "ground_state": {"method": "r²SCAN", "program": "our DFT code", "energy_above_hull_meV_per_atom": 9, "magnetic_order": "none"}, "run_times": {"this_property": ["Our DFT code, r²SCAN single point with Bader charges (4 atoms, 2,352 k-points): 56 s on 4 vCPUs (Intel Xeon)."]}}